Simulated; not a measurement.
{"material": "amorphous Sb₃₃Te₃₅Se₃₂", "nominal_atomic_percent": {"Sb": 33.0, "Se": 32.0, "Te": 35.0}, "how_its_cells_were_made": "A learned potential (a NEP) cooled 6 melts of about 100 atoms (starting temperature 1200 K) at 0.7 K/ps, under 0.3 GPa, and another, PET-MAD, annealed them. VASP, in r²SCAN+rVV10 without spin, then relaxed each glass's atoms and volume at 0 K. The melts were cooled under a load, which was chosen to bring six trial glasses near their measured densities. So fast a quench leaves more disorder than a real glass has, and the composition may really crystallise or unmix.", "cell": "Number 5 of 6. One cell's values scatter about the glass's.", "atoms_in_the_cell": {"Sb": 32, "Se": 31, "Te": 34}, "structure": {"method": "A learned potential's quench, last relaxed in r²SCAN+rVV10 by our DFT code.", "cubic_cell_side_angstrom": 14.708, "positions_angstrom": {"Sb": [[3.19, 12.72, 12.13], [4.2, 6.08, 12.67], [13.65, 11.49, 14.36], [10.74, 7.13, 6.97], [14.67, 3.6, 7.34], [10.83, 0.25, 8.31], [9.44, 10.08, 9.21], [7.16, 5.14, 10.47], [14.57, 6.27, 3.75], [4.55, 13.57, 2.43], [9.7, 11.1, 0.76], [13.13, 4.44, 12.6], [4.79, 3.42, 7.45], [3.9, 9.2, 9.66], [9.41, 2.86, 5.43], [1.46, 14.64, 4.04], [7.4, 14.0, 5.21], [0.22, 1.35, 14.43], [11.2, 7.13, 0.24], [8.79, 6.71, 3.24], [0.39, 8.88, 7.46], [4.01, 11.7, 5.99], [11.87, 0.15, 12.18], [3.07, 7.5, 1.17], [7.4, 9.75, 5.57], [2.84, 3.82, 4.44], [0.55, 8.94, 12.3], [4.48, 1.23, 10.36], [5.9, 10.6, 14.1], [0.44, 0.17, 9.59], [11.46, 11.55, 6.06], [8.4, 13.15, 11.68]], "Se": [[2.46, 6.37, 4.01], [11.47, 12.89, 14.59], [0.56, 1.12, 7.09], [2.37, 4.68, 7.0], [0.11, 14.18, 12.67], [12.45, 1.57, 9.97], [13.91, 6.88, 6.26], [8.69, 5.37, 5.61], [5.82, 7.9, 4.34], [9.11, 11.83, 7.25], [12.45, 2.34, 14.13], [2.71, 0.69, 1.85], [11.78, 9.25, 8.46], [5.47, 11.42, 11.66], [3.08, 13.77, 9.57], [11.41, 2.74, 7.03], [9.64, 8.94, 4.37], [1.63, 10.38, 10.35], [6.27, 7.29, 11.69], [3.58, 8.65, 13.54], [10.77, 12.96, 10.46], [2.45, 12.28, 3.47], [6.86, 11.81, 3.83], [7.54, 2.13, 7.1], [13.71, 6.19, 14.41], [5.56, 5.66, 8.46], [12.74, 13.52, 7.1], [5.32, 4.24, 5.07], [5.52, 3.68, 11.82], [11.13, 5.78, 2.47], [13.05, 10.33, 12.11]], "Te": [[3.52, 11.78, 0.38], [4.56, 9.48, 2.68], [0.03, 10.79, 5.42], [1.44, 3.56, 12.96], [14.1, 3.54, 4.53], [14.68, 6.76, 10.57], [3.16, 8.6, 6.92], [8.16, 8.03, 0.47], [5.72, 5.62, 0.94], [11.16, 5.13, 9.02], [1.71, 2.63, 10.19], [4.43, 0.4, 13.04], [6.77, 1.3, 3.27], [7.56, 12.89, 0.3], [8.16, 7.84, 8.06], [6.94, 14.17, 9.34], [7.29, 3.49, 14.57], [12.95, 9.47, 1.64], [10.2, 5.24, 12.84], [8.42, 1.98, 9.69], [13.96, 13.87, 2.42], [9.2, 9.61, 13.1], [3.9, 3.5, 1.51], [1.33, 4.62, 0.98], [0.98, 9.23, 2.3], [11.86, 0.52, 3.56], [5.63, 11.35, 8.38], [8.84, 2.74, 2.0], [1.49, 12.41, 7.14], [2.72, 6.33, 10.09], [10.19, 13.08, 3.8], [4.6, 14.58, 5.71], [9.06, 1.08, 12.56], [11.07, 7.21, 10.98]]}}, "density": {"method": "The volume that VASP's r²SCAN+rVV10 gave after the learned potential's quench.", "known_error": "It was about 4% under the measured density in 32 chalcogenide glasses and films.", "g_per_cm3": 5.58}, "thermal_conductivity": {"method": "Calculated by the harmonic theory of Allen and Feldman, in r²SCAN+rVV10 without spin, by our plane-wave PAW DFT code. That relaxed the cell's atoms again at its volume, to 0.003 eV/Å, and found its force constants by perturbation theory, at 300 eV and Γ. They were interpolated to 4×4×4 wavevectors, with the long-ranged forces of the Born charges. A mode's diffusivity sums its couplings to the others by the heat flux, and we gave that sum's delta function a Gaussian's standard deviation of 0.3 meV, which is four spacings of the lower half of the modes. The modes have Bose–Einstein statistics, and the structure is frozen at every temperature. Anharmonicity, the long free paths of sound waves, any electrons' heat and a film's interfaces are left out.", "known_error": "It usually reads low, and it failed its check on changes. For about 35 chalcogenide glasses and films at room temperature, it gave a median of about 0.75 of the measured value, and 0.6 to 1.15 for eight in ten. Most bulk selenides read about 0.7, as did Ge₂Sb₂Te₅, the best-measured film, while one laboratory's films and two Te-rich glasses mostly read high. It followed the changes among bulk Ge–Ga–Se glasses, but among like tellurides it did worse than assuming none. Other temperatures are unchecked, and many such glasses soften or crystallise below 600 K.", "cautions": ["Some of these results are doubtful; see the notes after them."], "at_300_k_w_per_m_k": 0.172, "along_x_y_and_z_at_300_k_w_per_m_k": [0.167, 0.17, 0.179], "by_temperature_w_per_m_k": {"100 K": 0.158, "150 K": 0.166, "200 K": 0.17, "250 K": 0.171, "300 K": 0.172, "400 K": 0.173, "500 K": 0.173, "600 K": 0.174}, "notes_on_the_results": {"cautions": ["In this cell, some interpolated modes away from Γ are imaginary, and are left out."]}}, "dielectric_response": {"method": "Perturbation theory in r²SCAN+rVV10 by our DFT code, on one shifted k-point, with the ions' part from the harmonic modes at Γ. One soft mode can dominate that part in a cell.", "known_error": "These weren't checked against measurements, and defect levels in a quenched cell's gap can inflate them. In 99 chalcogenide cells the electronic constant was a median 6% above that of a method in VASP, and the static one 9%. In this cell, the program warned that the k-points may be too few for this response.", "electronic_dielectric_constant": 14.7, "static_dielectric_constant": 40.2, "mean_born_charges_e": {"Sb": 3.61, "Se": -2.52, "Te": -1.1}}, "run_times": ["r²SCAN+rVV10 relaxation, perturbation theory with a field and Allen–Feldman sums in our DFT code (97 atoms): 1,210 s on 16 vCPUs (AMD EPYC)."]}